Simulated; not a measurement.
{"formula": "Au2Sb3", "space_group": "R-3m", "property": "optical response and colour of a metal", "method": {"name": "r²SCAN", "program": "dft", "known_error": "In our tests on 21 metals, its reflectance near 633 nm missed the measured one by 4 percentage points in the median, but by 19 to 28 in copper, TiN and AuAl₂, and in an earlier test by 38 in VN."}, "notes": ["The spectrum is that of independent particles, without local fields or spin–orbit coupling. The free electrons' damping isn't calculated, but taken as 0.1 eV. The transitions between bands are smeared by 0.1 eV, and their lifetimes, which would smooth peaks and dips, are left out.", "A reflectance is a flat surface's at normal incidence, and the colour is that of its mirror reflection in daylight. They and ε are means over polarisations. The film is free-standing and has that mean ε, and the sunlight is AM1.5G. The sphere is far smaller than the wavelength, and a value for a range is a mean over photon energy. The dip is the lowest clear local minimum from 390 to 750 nm, and its place is only rough.", "r²SCAN puts the filled d bands of Au too high, so any transitions from them begin too low, in a true metal by some tenths of an eV.", "The lowest plasmon is taken as the first energy at which ε₁ rises through zero with an ε₂ under 2, or under 5 if that zero is sharp. The strongest peak of energy loss can lie far higher. Over 8 eV ε₁ often grazes zero, so the plasmon can be many eV wide, and another zero could have counted. Its energy hasn't been tested against measurement."], "structure": {"cell": {"a": 4.124, "c": 24.592}, "sites": [["Au", "6c", 0, 0, 0.3979], ["Sb", "3a", 0, 0, 0], ["Sb", "6c", 0, 0, 0.2058]], "relaxed_in": "r²SCAN", "starting_structure": "a calculated one from the Alexandria database"}, "values": {"unscreened_plasma_energy_of_free_electrons_eV": 8.8, "least_unscreened_plasma_energy_over_polarisations_eV": 8.64, "polarisation_of_plasmon_and_onset": "none, as they are those of the mean ε", "lowest_plasmon_eV": 10.46, "interband_onset_eV": null, "reflectance_percent": {"450 nm": 86, "550 nm": 86, "633 nm": 83, "650 nm": 82}, "permittivity_at_633_nm": {"ε1": -35, "ε2": 28}, "dip_in_reflectance": {"wavelength_nm": 720, "reflectance_percent": 79}, "interband_ε2": {"0.5 eV": 129, "0.75 eV": 69, "1 eV": 37, "1.25 eV": 28, "1.5 eV": 26, "2 eV": 25, "3 eV": 5.5, "5 eV": 2.5}, "plasmonic_quality_−ε1/ε2_at_633_nm": 1.3, "colour_CIELAB": {"L*": 94, "a*": -1, "b*": 0, "C*": 1}, "sunlight_absorbed_by_an_opaque_piece_percent": 14, "daylight_through_a_10_nm_film_percent": 13, "width_of_hyperbolic_range_eV": 0.0, "absorption_of_a_small_sphere_in_water_um2_per_um3": {"400 to 700 nm": 5.5, "700 to 1350 nm": 1.7}, "mean_interband_ε2_from_800_to_2500_nm": 50}, "ground_state": {"method": "r²SCAN", "program": "dft", "energy_above_hull_meV_per_atom": 41, "magnetic_order": "none"}, "notes_on_the_results": {"notes": ["The free electrons' plasma energy is 8.80 eV (8.6 across c and 9.1 along c). With the transitions between bands, the lowest plasmon lies at 10.46 eV, where the mean ε₁ rises through zero and ε₂, with the free electrons' part, is 1.6.", "Up to 8 eV, the mean ε₂ of the transitions between bands has a local peak of 3.3 at 7.3 eV. It is already over 1 at 0.3 eV, the lowest energy that is looked at, so no onset is given. A clear window, in which it stays under 1 just above the plasmon, is looked for only where the plasmon lies under 5 eV.", "At 633 nm, depending on the polarisation, it reflects 80% across c and 87% along c, a contrast of 7 points.", "The absorption of a small sphere of it in water has no strong, clear peak between 0.5 and 5 eV, but rises to 212 μm² per μm³ by 5 eV. The sphere's plasmon needs ε₁ near −3.5 and a small ε₂.", "The remaining notes are on the crystal's structure and ground state.", "An estimate puts this formula's other structure higher. It rests on a stored DFT result in the DFT code's r²SCAN+rVV10, shifted by a fit to the scale of the DFT code's r²SCAN. Only the shift depends on a structure that a learned potential relaxed."]}, "run_times": {"this_property": ["r²SCAN single point with independent-particle optics (5 atoms, 578 k-points, 289-point k-mesh for the optics, 78 bands, k·p interpolation between the k-points): 57 s on 4 vCPUs (AMD EPYC)."]}}